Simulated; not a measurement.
{"material": "amorphous SiO₂/largely crystalline HfO₂ with an oxide layer of Ga, at 3.6×10¹⁴ cations/cm²", "family": "thinner and thicker dipole layers between amorphous silica and largely crystalline hafnia", "design": {"dopant": "Ga", "codopant": null, "share": 50, "cations": 4}, "added_cations_1e14_per_cm2": {"Ga": 3.63}, "method": "Learned potentials made this structure. NEP89 quenched the two films, and PET-MAD relaxed them, and then, with every mass set to 25 u, melted the middle of the stack at 5000 K, held it at 3200 K for 4.5 ps, cooled it to 1400 K in 9 ps and then to 100 K, and relaxed it. r²SCAN at 500 eV (PAW, Γ point, dipole correction) then relaxed it for up to 12 steps, towards 0.12 eV/Å. Atoms tagged 0 stayed where the potentials put them, and those tagged 2 moved as one body. The undoped stacks' and crystalline oxides' values were calculated beforehand in the DFT code, with the same PAW files. A threshold shift is the vacuum step of a blank, which is the same stack with a layer of HfO₂, less this stack's. The blank's layer has as many cations as this one. What HSE06 adds to the blank is taken from a blank with eight. No cell was tested for whether bonds still join the silica to the hafnia.", "check_against_measurements": "At this dose the method failed its check. With La, Al and Y, mean shifts from the blank were 0.165 V off, where predicting no shift gives 0.166, though the three came out in the measured order. From the stack with no layer, which wasn't the check's zero, they were 0.05 V off. The measured values were interpolated or scaled from other doses, and the other elements and quantities are unchecked at this one. No measured shift was compared for Ga.", "limits": "There is no silicon channel, gate metal or fixed charge, and the layer was put at the interface by hand. The potentials have no explicit long-range electrostatics. PET-MAD's energies favour large dipoles more than r²SCAN's do, so it probably exaggerates differences between layers. The slab's free faces can set its gap. The melt's height is fixed by an assumed volume for each oxide, which the added thickness mostly repeats.", "note": "This is one small glass. Its step scatters from glass to glass by 0.6 to 1.2 V, depending on the layer, so only the mean of many is a prediction. A state's shares are as the DFT code divides it among the atoms, and another division would give other shares.", "zero_of_the_shifts": "The blank only adds HfO₂ to HfO₂, which should shift nothing, yet its vacuum step lies 0.21 ± 0.05 V from that of the stack with no layer, for an unknown cause. So the zero of these shifts is unsure by about that much, and those from the blank were mostly more negative than the measured ones.", "threshold_shift_of_all_cells_V": {"mean": 0.1, "standard_error": 0.074, "cells": 126, "mean_from_the_stack_with_no_layer": 0.311}, "r2SCAN": {"vacuum_step_hafnia_less_silica_eV": -1.114, "slab_gap_eV": 4.272, "highest_filled_state_shares": {"O": 0.95, "Si": 0.0, "Hf": 0.05, "Ga": 0.0}, "lowest_empty_state_shares": {"O": 0.53, "Si": 0.03, "Hf": 0.38, "Ga": 0.06}, "threshold_shift_V": -1.202, "largest_force_left_eV_per_angstrom": 0.15, "dopants": {"Ga": {"effective_coordination_number": 3.89, "oxygen_bond_angstrom": 1.853, "share_of_its_oxygens_on_Si": 0.42, "share_of_its_oxygens_on_Hf": 0.5}}, "Si_O_Si_bridges": 45, "oxygens_on_one_Si": 6, "O_O_bonds": 0}, "structure_from_the_learned_potentials": {"cell_angstrom": [10.5, 10.5, 28.0], "elements": "O O Si O Si O O O O O Si Si O O O O O O O Si O O Si O O O O O Si O O O O Si O Si O Si O O Si O O O Si O O O Si O Si Si Si Si Si O O O O O O O O O Si Si Si Si O Si O Si Hf O O O Hf Hf O O O O O O Hf Hf O O O O O O O O O O O O O O O Hf Hf O O Hf Hf O O Hf Hf O O O Hf O O Hf Hf Hf O Hf O O O O O Hf O O Hf Hf O Hf O O O O Hf Hf O O Hf Hf O Ga Ga O O O O Ga Ga O", "tags": "0001001101111000001110110011010100000101011001001011111111001111100000001122122121212221211112212222221121111222212211221121211222112111121211121111111111", "positions_angstrom": [[3.497, 2.172, 6.429], [4.709, 10.22, 8.756], [0.591, 2.062, 8.791], [7.394, 2.53, 9.222], [2.102, 1.363, 6.439], [1.678, 7.81, 5.331], [0.835, 1.978, 10.353], [2.023, 4.2, 11.261], [9.574, 1.588, 8.447], [8.423, 0.502, 10.756], [6.994, 3.946, 9.819], [9.689, 4.737, 11.34], [3.353, 4.992, 13.289], [1.025, 2.388, 5.774], [9.637, 4.157, 6.522], [4.038, 8.484, 5.983], [7.383, 0.137, 8.398], [5.687, 0.768, 6.589], [4.788, 8.425, 10.912], [2.71, 5.549, 11.928], [10.453, 5.663, 10.21], [10.448, 8.305, 9.064], [4.639, 1.023, 9.688], [8.341, 4.4, 10.557], [1.365, 6.654, 7.712], [8.922, 6.267, 8.143], [8.686, 7.41, 10.794], [2.369, 8.009, 9.953], [2.509, 8.99, 6.089], [5.871, 0.904, 10.704], [2.26, 10.498, 5.564], [3.367, 1.246, 10.614], [4.19, 7.248, 8.36], [8.236, 1.189, 9.266], [9.948, 6.637, 5.796], [6.011, 10.142, 7.73], [7.526, 5.428, 6.102], [3.882, 7.428, 9.988], [5.747, 3.474, 6.504], [4.661, 2.272, 12.752], [4.978, 2.168, 7.044], [9.368, 5.6, 12.637], [10.259, 3.341, 12.133], [4.911, 2.234, 8.687], [9.001, 5.64, 6.651], [6.531, 9.692, 12.455], [5.216, 6.1, 6.464], [1.629, 1.094, 7.988], [1.272, 2.84, 11.635], [0.963, 3.523, 8.151], [4.98, 9.042, 12.425], [9.601, 6.92, 9.508], [6.04, 3.062, 12.508], [3.514, 1.26, 12.248], [8.624, 7.032, 12.414], [3.793, 6.017, 10.783], [1.655, 6.744, 12.213], [2.058, 1.871, 12.67], [6.573, 4.87, 8.557], [2.074, 9.091, 7.642], [8.909, 10.451, 14.328], [5.944, 3.752, 11.04], [9.613, 7.931, 13.424], [1.874, 6.922, 14.96], [7.066, 0.48, 11.666], [6.244, 4.941, 6.95], [4.938, 7.596, 6.992], [1.471, 7.997, 8.637], [6.199, 8.6, 7.264], [1.042, 6.544, 6.113], [1.518, 5.007, 5.829], [0.704, 3.779, 6.549], [6.194, 3.892, 15.64], [10.294, 8.45, 16.38], [6.351, 6.635, 20.854], [9.851, 4.112, 20.664], [6.492, 6.332, 18.224], [8.101, 5.52, 21.146], [8.097, 9.399, 22.599], [7.93, 8.118, 18.393], [6.351, 4.111, 20.662], [0.332, 1.786, 14.922], [2.85, 6.634, 20.855], [10.011, 5.5, 16.807], [4.6, 5.521, 21.146], [1.099, 0.272, 21.131], [8.104, 6.96, 22.666], [6.271, 0.19, 16.923], [9.85, 1.392, 20.846], [4.521, 0.031, 18.93], [4.744, 8.036, 13.635], [9.585, 0.228, 16.935], [4.736, 5.39, 18.952], [4.598, 9.4, 22.603], [4.6, 6.959, 22.669], [6.241, 2.682, 17.489], [6.348, 9.363, 20.65], [4.599, 4.146, 22.615], [9.851, 6.637, 20.844], [4.598, 1.704, 22.66], [9.851, 9.366, 20.648], [6.351, 8.11, 22.236], [2.702, 9.525, 18.5], [7.939, 2.485, 15.453], [2.85, 9.361, 20.649], [6.303, 9.434, 18.473], [7.935, 1.54, 17.31], [8.097, 0.149, 18.974], [2.664, 0.068, 16.722], [1.099, 5.52, 21.144], [9.851, 8.108, 22.231], [1.101, 4.146, 22.616], [1.1, 1.704, 22.662], [3.328, 2.586, 18.178], [2.85, 8.109, 22.236], [2.849, 1.387, 20.844], [8.124, 5.513, 19.12], [0.842, 0.042, 15.692], [9.85, 2.853, 22.244], [6.35, 2.853, 22.242], [4.549, 2.749, 15.567], [9.106, 1.812, 14.039], [8.099, 4.146, 22.618], [5.149, 5.801, 15.287], [2.848, 4.11, 20.66], [1.242, 9.53, 14.114], [2.659, 5.225, 16.647], [4.598, 0.271, 21.13], [1.095, 6.959, 22.666], [6.35, 1.387, 20.848], [4.577, 1.534, 17.082], [3.048, 4.442, 18.494], [8.1, 1.704, 22.664], [9.624, 9.339, 18.396], [0.972, 10.332, 18.974], [6.541, 4.011, 13.665], [1.802, 7.838, 18.154], [1.099, 9.399, 22.602], [1.072, 6.626, 16.777], [8.1, 0.274, 21.13], [7.298, 8.023, 15.561], [9.223, 2.733, 18.119], [9.7, 4.528, 18.487], [2.85, 2.853, 22.24], [5.204, 7.91, 18.014], [3.358, 5.72, 14.929], [8.855, 8.698, 15.025], [3.903, 10.263, 12.677], [7.074, 5.246, 16.77], [1.145, 5.17, 18.927], [7.132, 6.948, 12.898], [1.09, 7.831, 13.523], [6.152, 7.157, 14.439], [7.277, 1.835, 12.606]]}, "structure_after_r2SCAN": {"cell_angstrom": [10.5, 10.5, 28.0], "elements": "O O Si O Si O O O O O Si Si O O O O O O O Si O O Si O O O O O Si O O O O Si O Si O Si O O Si O O O Si O O O Si O Si Si Si Si Si O O O O O O O O O Si Si Si Si O Si O Si Hf O O O Hf Hf O O O O O O Hf Hf O O O O O O O O O O O O O O O Hf Hf O O Hf Hf O O Hf Hf O O O Hf O O Hf Hf Hf O Hf O O O O O Hf O O Hf Hf O Hf O O O O Hf Hf O O Hf Hf O Ga Ga O O O O Ga Ga O", "tags": "0001001101111000001110110011010100000101011001001011111111001111100000001122122121212221211112212222221121111222212211221121211222112111121211121111111111", "positions_angstrom": [[3.497, 2.172, 6.429], [4.709, 10.22, 8.756], [0.591, 2.062, 8.791], [7.446, 2.568, 9.279], [2.102, 1.363, 6.439], [1.678, 7.81, 5.331], [0.803, 2.119, 10.359], [1.922, 4.378, 11.4], [9.574, 1.588, 8.447], [8.389, 0.552, 10.782], [6.946, 3.97, 9.838], [9.59, 4.859, 11.371], [3.257, 5.307, 13.393], [1.025, 2.388, 5.774], [9.637, 4.157, 6.522], [4.038, 8.484, 5.983], [7.383, 0.137, 8.398], [5.687, 0.768, 6.589], [4.793, 8.502, 10.896], [2.618, 5.759, 11.999], [10.384, 5.684, 10.204], [10.448, 8.305, 9.064], [4.614, 1.031, 9.682], [8.189, 4.526, 10.687], [1.365, 6.654, 7.712], [8.922, 6.267, 8.143], [8.648, 7.48, 10.76], [2.379, 8.081, 9.938], [2.509, 8.99, 6.089], [5.831, 0.929, 10.704], [2.26, 10.498, 5.564], [3.325, 1.31, 10.569], [4.19, 7.248, 8.36], [8.236, 1.189, 9.266], [9.948, 6.637, 5.796], [6.011, 10.142, 7.73], [7.526, 5.428, 6.102], [3.881, 7.486, 9.99], [5.747, 3.474, 6.504], [4.572, 2.384, 12.743], [4.978, 2.168, 7.044], [9.372, 5.774, 12.66], [10.151, 3.44, 12.123], [4.911, 2.234, 8.687], [9.001, 5.64, 6.651], [6.487, 9.823, 12.504], [5.216, 6.1, 6.464], [1.629, 1.094, 7.988], [1.206, 2.982, 11.654], [0.963, 3.523, 8.151], [4.941, 9.169, 12.392], [9.567, 6.954, 9.498], [5.928, 3.201, 12.466], [3.449, 1.361, 12.203], [8.625, 7.21, 12.403], [3.733, 6.115, 10.836], [1.576, 6.984, 12.201], [2.01, 1.984, 12.633], [6.573, 4.87, 8.557], [2.074, 9.091, 7.642], [8.907, 10.837, 14.214], [5.797, 3.78, 10.954], [9.575, 8.216, 13.323], [1.883, 7.491, 14.927], [7.031, 0.597, 11.692], [6.244, 4.941, 6.95], [4.938, 7.596, 6.992], [1.471, 7.997, 8.637], [6.199, 8.6, 7.264], [1.042, 6.544, 6.113], [1.518, 5.007, 5.829], [0.704, 3.779, 6.549], [6.25, 4.338, 15.533], [10.273, 9.003, 16.124], [6.347, 7.382, 20.773], [9.847, 4.858, 20.583], [6.546, 6.925, 17.969], [8.097, 6.266, 21.065], [8.092, 10.145, 22.518], [8.009, 8.791, 18.28], [6.347, 4.857, 20.581], [0.279, 2.224, 14.728], [2.846, 7.381, 20.774], [10.03, 6.151, 16.705], [4.596, 6.267, 21.065], [1.095, 1.019, 21.05], [8.1, 7.706, 22.585], [6.345, 0.789, 16.869], [9.846, 2.138, 20.765], [4.484, 0.668, 18.808], [4.682, 8.178, 13.611], [9.649, 0.789, 16.868], [4.769, 6.059, 18.833], [4.594, 10.146, 22.522], [4.596, 7.706, 22.588], [6.305, 3.275, 17.433], [6.343, 10.109, 20.569], [4.594, 4.892, 22.534], [9.846, 7.384, 20.763], [4.594, 2.45, 22.579], [9.846, 10.112, 20.567], [6.347, 8.856, 22.155], [2.571, 10.273, 18.429], [7.975, 2.959, 15.36], [2.846, 10.107, 20.568], [6.343, 10.045, 18.416], [8.042, 2.114, 17.271], [8.123, 0.82, 18.92], [2.512, 0.535, 16.572], [1.095, 6.266, 21.064], [9.846, 8.854, 22.15], [1.097, 4.893, 22.536], [1.096, 2.45, 22.581], [3.393, 3.261, 18.083], [2.846, 8.855, 22.156], [2.845, 2.133, 20.763], [8.115, 6.208, 19.017], [0.776, 0.452, 15.451], [9.846, 3.6, 22.163], [6.346, 3.599, 22.161], [4.617, 3.196, 15.471], [9.045, 2.222, 13.907], [8.095, 4.892, 22.537], [5.141, 6.179, 15.307], [2.844, 4.857, 20.58], [1.213, 9.962, 13.85], [2.676, 5.947, 16.665], [4.594, 1.017, 21.049], [1.091, 7.705, 22.585], [6.346, 2.134, 20.767], [4.682, 2.139, 17.08], [3.078, 5.096, 18.455], [8.095, 2.45, 22.583], [9.729, 9.928, 18.338], [1.001, 11.244, 18.946], [6.451, 4.251, 13.518], [1.236, 8.762, 18.191], [1.094, 10.145, 22.521], [1.044, 7.283, 16.774], [8.096, 1.02, 21.05], [7.263, 8.445, 15.506], [9.284, 3.402, 18.015], [9.692, 5.204, 18.408], [2.846, 3.599, 22.159], [5.293, 8.527, 17.859], [3.346, 6.275, 14.902], [8.812, 9.09, 14.89], [3.851, 10.367, 12.622], [7.196, 5.742, 16.605], [1.142, 5.935, 18.828], [7.143, 7.13, 12.92], [1.059, 8.218, 13.421], [6.177, 7.473, 14.433], [7.187, 2.008, 12.552]]}, "run_times": ["melt and quench of 2 cells with the learned potential PET-MAD, 64 runs (154 atoms): 1,950 to 4,652 s each on 4 vCPUs (AMD EPYC, Intel Xeon).", "r²SCAN relaxation, 128 runs (154 atoms): 86 to 663 s each on 16 vCPUs (AMD EPYC, Intel Xeon).", "HSE06 single point, 4 runs (154 atoms): 330 to 685 s each on 16 vCPUs (AMD EPYC, Intel Xeon)."]}